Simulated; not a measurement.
{"formula": "Ca2InNbO6", "space_group": "P2_1/c", "property": "relaxed structure and ground state", "method": {"name": "revPBE", "program": "dft", "in_general": "The crystal is relaxed with density functional theory in a plane-wave PAW code, using revPBE, a GGA functional, with spin. DFT starts from a learned potential's guess (PET-MAD or PET-OMat) where that lies near the starting structure, and from the starting structure too where the guess goes far. A few collinear magnetic orders are tried wherever a moment survives, and the relaxation keeps the starting symmetry unless such an order lowers it. All this is at 0 K, for perfectly ordered crystals, without zero-point energy, spin–orbit coupling, a Hubbard U or long-range dispersion forces."}, "structure": {"cell": {"a": 5.601, "b": 5.803, "c": 9.817, "beta": 124.87}, "sites": [["Ca", "4e", 0.2606, -0.053, 0.747], ["In", "2a", 0, 0, 0], ["Nb", "2d", 0.5, 0, 0.5], ["O", "4e", 0.157, -0.041, 0.2623], ["O", "4e", 0.2607, 0.189, 0.5509], ["O", "4e", 0.375, 0.7138, 0.56]], "relaxed_in": "revPBE", "starting_structure": "a measured one from the Crystallography Open Database", "before_relaxation": {"space_group": "P2_1/c", "cell": {"a": 5.528, "b": 5.711, "c": 9.666, "beta": 124.89}, "sites": [["Ca", "4e", 0.25, 0, 0.75], ["In", "2a", 0, 0, 0], ["Nb", "2d", 0.5, 0, 0.5], ["O", "4e", 0.1573, 0, 0.2613], ["O", "4e", 0.2613, 0.1867, 0.552], ["O", "4e", 0.3653, 0.7093, 0.552]]}}, "values": {"volume_Å3_per_atom": 13.09, "density_g_per_cm3": 4.87, "formation_energy_eV_per_atom": -2.451, "band_gap_eV": 3.33, "least_direct_gap_eV": 3.5, "magnetic_order": "none"}, "measured": ["The calculation began from the structure of COD 1533610 (Journal of Solid State Chemistry 177 979 2004)."], "notes_on_the_results": {"notes": ["Relaxed Ca₂InNbO₆: space group P2_1/c, 20 atoms in the primitive cell, 13.09 Å³ per atom, 4.87 g/cm³", "Neighbours: Ca has 8 O at 2.35 to 2.91 Å [1 more O at 3.36 Å]. In has 6 O (2 at 2.19 and 4 at 2.21 Å) [InO₆ octahedron, angles 87 to 93°]. Nb has 6 O (2 at 2.00 and 4 at 2.02 Å) [NbO₆ octahedron]. O1 has 1 Nb at 2.02 Å, 1 In at 2.21 Å and 2 Ca at 2.35 and 2.45 Å. O2 has 1 Nb at 2.00 Å, 1 In at 2.19 Å and 3 Ca (1 at 2.38, 1 at 2.70 and 1 at 2.82 Å). O3 has 1 Nb at 2.02 Å, 1 In at 2.21 Å and 3 Ca (1 at 2.39, 1 at 2.64 and 1 at 2.91 Å). The shortest Ca–In distance is 3.27 Å, Ca–Nb 3.30 Å and Ca–Ca 3.93 Å.", "DFT ends in this structure both from the starting structure and from a learned potential's guess.", "Formation energy: −2.451 eV per atom, from fcc Ca (space group Fm-3m), tetragonal In (space group I4/mmm), bcc Nb (space group Im-3m) and O₂ molecules.", "Magnetism: no moments survive from a start with parallel spins.", "Band gap (revPBE): 3.33 eV, indirect, from a point near k = (0.23, 0.3, −0.11) to Γ. The least direct gap is 3.50 eV, at Γ. Here k is in the reciprocal axes of the conventional cell."]}, "run_times": {"this_calculation": ["The learned potential PET-MAD, first guess at the structure, which DFT may not use (20 atoms): 15 s on 4 vCPUs (AMD EPYC).", "revPBE single point, 3 runs (20 atoms): from 31 s (150 k-points) to 42 s (36 k-points, spin-polarised) on 4 vCPUs (Intel Xeon), summing to 1.9 min.", "revPBE relaxation, 2 runs (20 atoms): 47 s (24 k-points, 7 steps) and 75 s (36 k-points, 6 steps) on 4 vCPUs (Intel Xeon).", "revPBE single point with band energies (20 atoms, 36 k-points, bands at 97 k-points): 8 s on 16 vCPUs (AMD EPYC).", "revPBE single point with band energies (20 atoms, 36 k-points, bands at 56 k-points): 33 s on 4 vCPUs (Intel Xeon).", "Together these used 21 vCPU-minutes."]}}